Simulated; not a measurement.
{"formula": "Cs2SnI6", "space_group": "Fm-3m", "property": "the gap in a hybrid whose share of exact exchange follows the crystal's screening", "method": {"name": "a dielectric-dependent hybrid, starting from the crystal as relaxed in r²SCAN+rVV10", "program": "dft", "run_in": "DD-r²SCANH", "by_quantity": ["band gap: DD-r²SCANH; without spin–orbit coupling, which may invert its bands"], "in_general": "DD-r²SCANH is r²SCAN with a share 1/ε∞ of exact exchange at every range. Elements beyond Ni bring spin–orbit coupling, except beside some lanthanides. Zero-point motion, narrowing wide gaps by up to 1 eV, is omitted. Allowing for both, over 39 solids (Riemelmoser et al., 2026, Nat. Commun. 17, 8323) its mean error was 0.1 eV for gaps under 4.5 eV and 0.4 above. HSE06 rivals it only below 2 eV. The DFT code gives the permittivity and the levels, and our own scripts find the band edges among them.", "caveats": ["This hybrid has no fitted number, but its authors chose r²SCAN as its base by agreement with measured band gaps, and this crystal may have been among those compared."]}, "notes": ["That share is the inverse of the electronic permittivity, which by perturbation theory in r²SCAN is 4.65."], "caution": "Some of these results are doubtful; see the notes after them.", "values": {"band_gap_by_DD-r²SCANH_in_eV": null, "excess_of_the_least_direct_gap_over_the_band_gap_by_DD-r²SCANH_in_eV": null, "electronic_permittivity_by_r²SCAN": 4.65}, "structure": {"cell": {"a": 11.613}, "sites": [["Cs", "8c", 0.25, 0.25, 0.25], ["Sn", "4a", 0, 0, 0], ["I", "24e", 0.2474, 0, 0]], "relaxed_in": "r²SCAN+rVV10", "starting_structure": "a measured one from the Crystallography Open Database"}, "notes_on_the_results": {"notes": ["The DFT code calculated the crystal as relaxed in r²SCAN+rVV10, with no atom moved, in the dielectric-dependent hybrid DD-r²SCANH, which here is r²SCAN with 21.5% exact exchange at every range.", "Band gap in DD-r²SCANH, without spin–orbit coupling: 1.39 eV, direct, at Γ.", "The gap with the coupling isn't given. The coupling leaves r²SCAN with a gap of only 0.21 eV, so this calculation can't rule out that it inverts the bands, which this hybrid would misjudge."]}, "run_times": {"this_calculation": ["r²SCAN DFPT permittivity and Born charges with their ground state (9 atoms, 5×5×5 k-mesh, 5×5×5 k-mesh for the density and further k-points of its own for the field's response): 58 s on 16 vCPUs (AMD EPYC).", "r²SCAN-based global hybrid single point (9 atoms, 4×4×4 k-mesh): 43 s on 16 vCPUs (Intel Xeon).", "r²SCAN+SOC single point with band energies (9 atoms, 3×3×3 k-mesh, with a search for the band edges over many further k-points): 10 s on 16 vCPUs (Intel Xeon).", "Together these used 30 vCPU-minutes."]}}